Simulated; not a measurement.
{"formula": "Co3NiSb12", "space_group": "R-3", "property": "orbital make-up of the electronic states", "method": {"name": "r²SCAN, with Löwdin's projections of the states", "program": "our DFT code", "known_error": "In our tests on 61 crystals, our DFT code and VASP agreed within 0.05 eV on a centre and 1 point on a share nine times in ten, but another choice of orbitals often changes a share by 10 to 60% of itself, and typically moves a centre by 0.1 eV, or by 0.3 for an early metal's d and 0.7 for a metal's p."}, "notes": ["Our DFT code projects the states on free atoms' orbitals, made orthogonal by Löwdin's method, and our own script averages over energy, so counts and shares are approximate.", "A shell's centre is the mean energy of the middle 80% of its filled states, over all its element's atoms, and its marks are the means around their 10% and 90% points. Its count includes its share of the bonds, so a formally empty shell has one too.", "Energies are from the Fermi level, and states are counted down to −12 eV, or −17 for Sb 5s and Sb 5p. A shell may have gaps between its marks, so its centre is a mean and needn't be a level. Weight in a distant band can pull a mark far out, and the centre too.", "Densities of states are of both spins, and are converged to about 5%, except beside narrow peaks and in dips. Those at the Fermi level are averaged over about 0.1 eV, so beside a steep edge they take in its tail.", "The rest of the states lies in shells that aren't named, such as most elements' outer s, or in no orbital, as between the atoms. Most metals' empty p shells aren't projected on, so their neighbours' counts and shares take in part of that weight.", "These states are calculated without spin–orbit coupling, which would split Sb 5p.", "The remaining notes are on the crystal's structure and ground state.", "r²SCAN puts the magnetic metals Cr, Fe and Co too low in energy beside many of their compounds, so one that has been made can seem unstable, most of all where that element is among its competing phases."], "caution": "The crystal's structure or ground state is in some doubt; see the notes after the results.", "structure": {"cell": {"a": 12.864, "c": 7.864}, "sites": [["Co", "9d", 0.5, 0, 0.5], ["Ni", "3b", 0, 0, 0.5], ["Sb", "18f", 0.0057, 0.1723, 0.328], ["Sb", "18f", 0.0583, 0.6086, 0.783]], "relaxed_in": "r²SCAN", "starting_structure": "a calculated one from the Materials Project"}, "values": {"filled_shells": {"Co 3d": {"electrons_per_atom": 8.0, "centre_eV": -2.2, "lower_mark_eV": -3.8, "upper_mark_eV": -1.3}, "Ni 3d": {"electrons_per_atom": 8.9, "centre_eV": -2.88, "lower_mark_eV": -4.1, "upper_mark_eV": -2.0}, "Sb 5s": {"electrons_per_atom": 1.7, "centre_eV": -9.78, "lower_mark_eV": -12.2, "upper_mark_eV": -5.3}, "Sb 5p": {"electrons_per_atom": 3.3, "centre_eV": -3.64, "lower_mark_eV": -7.9, "upper_mark_eV": -1.4}}, "states_at_the_fermi_level_per_eV_per_atom": 0.29, "mean_states_per_eV_per_atom_in_ranges_from_the_fermi_level": {"−1.5 to 0 eV": 0.4, "−0.3 to 0 eV": 0.2, "0 to 0.3 eV": 0.46, "0 to 1.5 eV": 0.53}, "shares_at_the_fermi_level_percent": {"Sb 5p": 37, "Co 3d": 34, "Sb 5s": 14, "Ni 3d": 12, "the rest": 3}, "states_at_the_fermi_level_per_eV_per_atom_of_its_element": {"Co 3d": 0.52, "Ni 3d": 0.57, "Sb 5s": 0.053, "Sb 5p": 0.14}}, "ground_state": {"method": "r²SCAN", "program": "our DFT code", "energy_above_hull_meV_per_atom": 11, "magnetic_order": "ferromagnetic", "kind_of_order_is_decided_in_this_method": false}, "notes_on_the_results": {"notes": ["Within 1.5 eV of the Fermi level the density of states, per eV and atom and averaged over about 0.1 eV, is highest (1.27) at the lower end of that range. Unaveraged, it is under 0.002, as in a gap or a very light band, from about −0.64 to −0.39 eV.", "The remaining notes are on the crystal's structure and ground state.", "The magnetic order is undecided, since the lowest states are too close to rank with confidence. DFT often gives a metal weak moments that the real one lacks, so this one's may not be real."]}, "run_times": {"this_property": ["Our DFT code, r²SCAN single point with density of states (16 atoms, 6×6×6 k-mesh, 10×10×10 k-mesh for the density of states, spin-polarised): 2.5 min on 16 vCPUs (AMD EPYC)."]}}